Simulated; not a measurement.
{"formula": "Cu5Ge2Te7", "space_group": "C2", "property": "relaxed structure and formation energy", "method": {"name": "r²SCAN+rVV10", "program": "dft"}, "notes": ["A learned potential took the relaxation's first steps, and DFT finished it. No distortion of lower symmetry was looked for, except any that an order of spins or orbitals brings, so the crystal may be unstable against one.", "The values with spin–orbit coupling rest on a further run, with no atom moved. All the others leave it out.", "The hull is built from a list of measured and predicted phases of these elements, in the same method. Most of those were relaxed by a learned potential and then loosely by DFT, which in a few left the potential's cell as it was.", "In our tests the cohesive energies of 22 transition metals missed by 0.4 eV per atom on average, and a compound carries its elements' errors in proportion.", "The states at the Fermi level are averaged over about 0.1 eV.", "A label such as Cu1 counts that element's sites, in the structure's order.", "The formation energy is relative to fcc Cu, diamond Ge and trigonal Te.", "Our list of phases has no other structure of this formula, so none was compared."], "values": {"formation_energy_eV_per_atom": -0.114, "energy_above_hull_meV_per_atom": 1, "cohesive_energy_eV_per_atom": 3.42, "band_gap_eV": 0.0, "states_at_fermi_level_per_eV_per_atom": 0.28, "unenhanced_sommerfeld_coefficient_mJ_per_K2_per_mol_of_atoms": 0.65, "density_g_per_cm3": 6.19, "volume_Å3_per_atom": 25.98, "magnetic_order": "none", "formation_energy_with_spin_orbit_eV_per_atom": -0.11, "band_gap_with_spin_orbit_eV": 0.0, "states_at_fermi_level_with_spin_orbit_per_eV_per_atom": 0.27, "dimensions_of_bonding": 3, "is_polar": true, "nearest_neighbours_Å": {"Cu–Te": 2.53, "Ge–Te": 2.62}, "neighbours": {"Cu1, Cu2 and Cu3": "4 Te at 2.53 to 2.54 Å [CuTe₄ tetrahedron, angles 106 to 113°]", "Ge": "4 Te (2 at 2.62, 1 at 2.63 and 1 at 2.69 Å) [GeTe₄ tetrahedron]", "Te1": "2 Cu at 2.54 Å and 2 Ge at 2.69 Å", "Te2, Te3 and Te4": "3 Cu at 2.53 to 2.54 Å and 1 Ge at 2.62 to 2.63 Å"}, "lowest_mixture_of_other_formulas": [{"formula": "Cu3GeTe4", "space_group": "I-42m", "share_of_atoms": 0.952, "formation_energy_eV_per_atom": -0.117, "structure_is_by_analogy": true}, {"formula": "GeTe", "space_group": "R-3m", "share_of_atoms": 0.048, "formation_energy_eV_per_atom": -0.069, "structure_is_from": "Alexandria"}], "energy_above_that_mixture_meV_per_atom": 1}, "structure": {"cell": {"a": 13.227, "b": 5.932, "c": 9.366, "beta": 98.14}, "sites": [["Cu", "2a", 0, 0, 0], ["Cu", "4c", 0.1438, 0.0088, 0.4303], ["Cu", "4c", 0.2133, 0.5031, 0.1424], ["Ge", "4c", 0.0726, 0.4933, 0.7206], ["Te", "2b", 0, 0.766, 0.5], ["Te", "4c", 0.0766, 0.2427, 0.2117], ["Te", "4c", 0.1459, 0.76, 0.9344], ["Te", "4c", 0.2202, 0.2481, 0.6425]], "relaxed_in": "r²SCAN+rVV10", "before_relaxation": {"source": "a guess, made by putting other elements into another crystal's structure, and relaxing or resizing it with learned potentials", "space_group": "C2", "cell": {"a": 13.332, "b": 5.966, "c": 9.434, "beta": 98.08}, "sites": [["Cu", "2a", 0, 0, 0], ["Cu", "4c", 0.1438, 0.0092, 0.4294], ["Cu", "4c", 0.2137, 0.5024, 0.1415], ["Ge", "4c", 0.0731, 0.4919, 0.7197], ["Te", "2b", 0, 0.7642, 0.5], ["Te", "4c", 0.0755, 0.2449, 0.2121], ["Te", "4c", 0.1453, 0.7575, 0.9327], ["Te", "4c", 0.2195, 0.2477, 0.6427]]}}, "notes_on_the_results": {"notes": ["Through their 4 Te, Cu1 and Cu3 each share corners with 8 Cu (Cu–Te–Cu 110 to 112°) and 4 Ge. Through its 4 Te, Cu2 shares corners with 7 Cu (Cu–Te–Cu 110 to 112°) and 5 Ge. Through its 4 Te, Ge shares corners with 11 Cu and 1 Ge (Ge–Te–Ge 106°).", "The relaxed crystal is itself among the listed phases, one built by analogy with a form of Cu₅Sn₂Te₇.", "No lower state came from starting with parallel spins."], "on_the_method": {"known_error": "On compounds with a large volume per atom in our tests, it missed measured formation enthalpies by 0.06 eV per atom and volumes by 1.7% on average. Its competing phases and elements may have used any of our builds. Put on one zero, their energies agreed within 0.13 meV per atom in nine of ten, but about one magnetic run in fifty ended in another state."}}, "run_times": {"relaxation_and_ground_state": ["The learned potential PET-MAD, first guess at the structure, which DFT may not use (14 atoms): 15 s on 4 vCPUs (AMD EPYC).", "r²SCAN+rVV10 single point (14 atoms, 30 k-points, spin-polarised): 29 s on 4 vCPUs (AMD EPYC).", "r²SCAN+rVV10 single point, 4 runs (14 atoms): from 11 s (100 k-points, light settings) to 30 s (240 k-points) on 16 vCPUs, summing to 78 s.", "r²SCAN+rVV10 relaxation (14 atoms, 108 k-points, 5 steps): 48 s on 16 vCPUs (AMD EPYC).", "r²SCAN+rVV10 single point with band energies (14 atoms, 162 k-points, bands at 164 k-points): 53 s on 16 vCPUs (AMD EPYC).", "r²SCAN+rVV10 single point with density of states (14 atoms, 60 k-points, 480-point k-mesh for the density of states): 25 s on 16 vCPUs (AMD EPYC).", "r²SCAN+rVV10+SOC single point with density of states (14 atoms, 60 k-points, 480-point k-mesh for the density of states): 1.7 min on 16 vCPUs (AMD EPYC).", "Together these used 85 vCPU-minutes."]}}